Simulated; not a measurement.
{"formula": "PtP2O6", "space_group": "Pmna", "property": "point defect", "of": {"defect": "C on O's site", "site": ["O", "4g", 0.25, 0.3531, 0.25]}, "method": {"name": "r²SCAN supercell at one k-point, searched from several starting structures in PBEsol, corrected for its size, and set against HSE06's band edges", "program": "VASP 6.6.1, with our DFT code for the band edges and the permittivity, and pydefect 0.10.1 for the correction", "known_error": "Twenty-four acceptors' levels were 0.26 eV from measured ones on average, and mostly too deep; formation energies were 0.5 eV off for Schottky and Frenkel pairs, nearly all in halides, and a like calculation of neutral oxygen vacancies was 0.8 eV off."}, "notes": ["O₂ is taken as no richer than at 1000 K and 1 bar, and all else is at 0 K.", "The remaining notes are on the crystal's structure and ground state.", "In our tests on compounds of Rh, Ir, Pd, Pt or Au with oxygen or a halogen, the gap in r²SCAN was typically 30 to 50% narrower than HSE06's, which may itself be too wide.", "With spin–orbit coupling a gap in r²SCAN is usually too narrow, so it needn't be nearer the real one than the gap without."], "caution": "Some of these results are doubtful; see the notes after them.", "structure": {"cell": {"a": 12.47, "b": 4.584, "c": 4.286}, "sites": [["Pt", "2a", 0, 0, 0], ["P", "4f", 0.1723, 0.5, 0], ["O", "4g", 0.25, 0.3531, 0.25], ["O", "8i", 0.114, 0.264, 0.8277]], "relaxed_in": "r²SCAN", "starting_structure": "a guess, made by putting other elements into another crystal's structure, and relaxing or resizing it with learned potentials"}, "values": {"host_band_gap_eV": 4.39, "stable_charges": [0, -1, -2], "further_charges_may_be_stable": true, "transition_levels": [{"charges": "0/-1", "above_valence_band_eV": 1.99, "below_conduction_band_eV": 2.4}, {"charges": "-1/-2", "above_valence_band_eV": 3.59, "below_conduction_band_eV": 0.8}], "formation_energy_with_fermi_level_at_valence_band_top_eV": {"0": 6.33, "-1": 8.32, "-2": 11.91}, "formation_energy_with_fermi_level_in_mid_gap_eV": 6.12, "growth_for_these_energies": {"favours_the_defect": "most", "chemical_potentials_from_elements_at_0_K_eV": {"C": -0.98, "O": -1.56}, "in_equilibrium_with": ["elemental Pt", "solid P₂O₅ from the Materials Project", "solid CO₂ from the Materials Project"]}, "unpaired_electrons": {"0": 2, "-1": 1, "-2": 0}, "capture_of_a_carrier": {"charge_before": 0, "captures": "electron", "zero_phonon_line_eV": 2.4, "relaxation_energy_eV": 0.66, "mean_phonon_energy_meV": 89, "huang_rhys_factor": 7.4, "classical_barrier_to_nonradiative_capture_eV": 1.15, "emission_peak_if_radiative_eV": 1.74, "emission_width_at_300_K_eV": 0.59}}, "ground_state": {"method": "r²SCAN", "program": "our DFT code", "energy_above_hull_meV_per_atom": 0, "magnetic_order": "none"}, "notes_on_the_results": {"notes": ["Charges from 0 to −2 were calculated, in a supercell of 90 atoms whose images lie 9.7 Å apart. There, at one mean-value k-point, away from Γ, VASP relaxed ten defect structures with PBEsol, and then, with r²SCAN, the best at each charge that the defect held. A relaxation stops, often at its first step in the second functional, once it is predicted to gain under 4 meV more in the first or 8 meV in the second, and that gain is counted. One that runs out of steps may have up to 50 meV left. The size correction (after Kumagai and Oba) uses a static permittivity of 4.2 to 5.4 by axis. Of two sites it is on the one that is lowest at a charge of −2, by 0.81 eV in PBEsol. Its other charges were started only there, and on another site its levels may differ.", "Aligned by the mean electrostatic potential, HSE06's valence-band top lies 0.82 eV below r²SCAN's, and its conduction-band bottom 0.76 eV above r²SCAN's, whose gap is 2.81 eV with the supercell's settings. These values leave out spin–orbit coupling, which narrows the ground state's gap by 0.22 eV. Unless it is said below, a deep level stays put while those edges move, so its depth changes by that edge's shift.", "At a charge of −2, it has 2 P at 1.62 Å, where O had 2 P at 1.59 Å, and lies 0.3 Å off the site. At a charge of −1, with one unpaired electron and 74% of the atoms' spin on one C, it has 2 P at 1.69 Å, where O had 2 P at 1.59 Å, and lies 0.3 Å off the site. At a charge of 0, with two unpaired electrons and 72% of the atoms' spin on one C, it has 2 P at 1.73 Å, where O had 2 P at 1.59 Å.", "At a charge of 0 the defect can capture an electron from the conduction-band bottom, which frees 2.40 eV. The atoms then move, by 1.6 amu^½ Å in mass-weighted distance, and give 0.66 eV to phonons, so the emission peaks at 1.74 eV. Of that relaxation, 0.18 eV is the correction for the cell's size, mostly for the ions' polarisation beyond it. The motion and its forces are only those within the cell. By the forces that set off that motion, the phonons' mean energy is 89 meV, and so the Huang–Rhys factor is 7.4. That makes the band 0.57 eV wide at half its height in the cold, and 0.59 eV at 300 K. The two states' parabolas cross 1.2 eV up, which is the classical barrier to capture without light. Any error in HSE06's gap passes into these energies. Stiff modes rule the phonons' mean energy, so the Huang–Rhys factor is a lower bound. The electron is taken from its band's edge, though by this method it first traps itself in this crystal, by 1.07 eV, which would lower the zero-phonon line by as much. In our tests in GaN, this method's emission peaks were 0.15 to 0.9 eV too low.", "No run was made at a positive charge, since the search stops where PBEsol shows no level of the defect's own for more holes, so such a state isn't ruled out.", "By this method, the last electron at a charge of −2 is bound hardly more deeply, if at all, than one that traps itself in the perfect crystal, which gains 1.07 eV with its self-interaction avoided. So it may belong or pass to the host, and that charge may not be stable. Each charge's spin was chosen at a k-point that splits degenerate levels, and in PBEsol unless another came close there, so a higher one may be the true one. Only the nearest neighbours are listed, so longer bonds may be left out. In such a compound of Pt, HSE06's gap may be too wide as well as too narrow, and the levels' depths err with it. The edges' error also passes into the formation energies of charged states, and of those with a shallow or localised carrier."]}, "run_times": {"this_property": ["Our DFT code, r²SCAN single point (18 atoms, 40 k-points): 14 s on 4 vCPUs (Intel Xeon).", "Our DFT code, HSE06 single point with band energies (18 atoms, 36 k-points, bands at 6 k-points): 83 s on 16 vCPUs (AMD EPYC).", "Our DFT code, r²SCAN single point with band energies (18 atoms, 96 k-points, bands at 4 k-points): 17 s on 4 vCPUs (Intel Xeon).", "Our DFT code, r²SCAN DFPT Γ-point phonons, permittivity and Born charges with their ground state (18 atoms, 40 k-points, further k-points of its own for the field's response): 38 s on 16 vCPUs (AMD EPYC).", "pydefect, finite-size charge corrections, 10 runs: 2 to 3 s each on 4 vCPUs (AMD EPYC), summing to 26 s.", "Its runs, timed or not, include those on the perfect crystal, and any on an element, but not those behind its hull of competing phases."]}}